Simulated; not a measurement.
{"formula": "BaMn2Am2O7", "space_group": "I4/mmm", "property": "plasma frequency and Fermi velocity", "method": {"name": "r²SCAN+U (U = 1.7 eV on Mn)", "program": "The DFT code and BoltzTraP2 26.3.1", "known_error": "In our tests on 28 metals, its plasma frequencies missed the measured ones by 13% in the median and were mostly too high, most of all in the magnets Fe and FeSn, at 1.7 and 2.6 times the measured."}, "notes": ["BoltzTraP2 interpolated the bands from 480 irreducible k-points. The sums over the Fermi surface are at 300 K, without spin–orbit coupling. The plasma frequency is Drude's, unscreened. All electrons are taken to have one mean free path λ, which isn't calculated. Correlations that make electrons heavier are left out.", "In reality an actinide's 5f bands are much changed by spin–orbit coupling and by correlation, which are left out, so these figures are only a rough guide wherever those bands reach the Fermi level.", "These figures depend on the U, and this method can leave a real Mott insulator metallic.", "These are the figures of the magnetic order that is given, and can change much with that order.", "The remaining notes are on the crystal's structure and ground state.", "Nearly all the compounds of Am from which the hull is built are copies of like elements' compounds, so a missing competing phase is likelier than usual.", "A partly filled 5f shell has several states in r²SCAN, and a calculation can end in one that is up to 0.1 eV per atom above the lowest, with another gap and another ranking of the magnetic orders. In our tests against measurement, r²SCAN bound trivalent americium too weakly, by about 0.8 eV for each Am atom, and tetravalent by 0.4. So it can make americium divalent where it really isn't.", "The ground state's moments on americium are the spins alone, without the orbital moments that spin–orbit coupling brings. In trivalent americium, the usual kind, the orbital moment cancels the spin, so americium may really have no moment.", "r²SCAN puts the filled 5f levels of americium too high and the empty ones too low, which can close a gap.", "r²SCAN+U can choose the wrong magnetic order, or give one to a crystal that really has none."], "caution": "Some of these results are doubtful; see the notes after them.", "structure": {"cell": {"a": 3.907, "c": 20.308}, "sites": [["Ba", "2a", 0, 0, 0], ["Mn", "4e", 0, 0, 0.3996], ["Am", "4e", 0, 0, 0.1817], ["O", "2b", 0, 0, 0.5], ["O", "4e", 0, 0, 0.2952], ["O", "8g", 0, 0.5, 0.1075]], "relaxed_in": "r²SCAN+U (U = 1.7 eV on Mn)", "starting_structure": "a guess, made by putting other elements into another crystal's structure, with its cell estimated from like compounds, by learned potentials and a fit to DFT's volumes"}, "values": {"plasma_frequency_eV": 2.28, "rms_fermi_velocity_1e5_m_per_s": 3.47, "resistivity_times_mean_free_path_1e-16_ohm_m2": 43.8, "lowest_plasma_frequency_eV": 0.07, "highest_plasma_frequency_eV": 2.79, "resistivity_times_mean_free_path_along_best_axis_1e-16_ohm_m2": 29.2, "resistivity_times_mean_free_path_along_worst_axis_1e-16_ohm_m2": null}, "ground_state": {"method": "r²SCAN+U", "program": "dft", "energy_above_hull_meV_per_atom": 59, "magnetic_order": "antiferromagnetic", "kind_of_order_is_decided_in_this_method": false}, "notes_on_the_results": {"notes": ["The plasma frequency is 2.79 eV in the ab plane and 0.07 along c, with a root mean square of 2.28. On their own k-mesh, these sums have 0.21 states per eV and atom at the Fermi level.", "The resistivity times λ is 29.2 × 10⁻¹⁶ Ω m² in the ab plane and 40000 along c, with a harmonic mean of 43.8. A product of over 999 isn't given as a value, since it is only rough, and the k-mesh's noise can make it far too low.", "A plasma frequency under 0.2 eV may be mostly the k-mesh's noise.", "The remaining notes are on the crystal's structure and ground state.", "Another structure of this formula, one built by analogy with a form of BaEu₂Mn₂O₇, in space group Cmcm, lies 11 meV per atom below the crystal.", "The Mn ions lie on a symmetry axis and, by a rough count from the net moment, may have their d level partly filled, and no run started from a Jahn–Teller distortion that alternates from ion to ion. So r²SCAN+U could have missed a gap that needs such a distortion, or an order of the orbitals or charges.", "The crystal comes out as a metal with its U, which suits insulators: a U favours moments, and an order of charges or orbitals that would open a gap can be missed.", "Spin–orbit coupling takes the ground state's density of states at the Fermi level from 0.23 to 0.33 per eV per atom."]}, "run_times": {"this_property": ["r²SCAN+U single point with band energies, 8 runs (24 atoms, 392 k-points, spin-polarised): from 40 s (bands at 84 k-points) to 4.5 min (bands at 320 k-points) on 16 vCPUs, summing to 19 min.", "BoltzTraP2, band interpolation and Boltzmann transport, 4 runs (24 atoms, 18 bands): from 7 s (44 irreducible k-points) to 8 s (480 irreducible k-points) on 4 vCPUs (AMD EPYC), summing to 30 s.", "Together these used 5.2 vCPU-hours."]}}